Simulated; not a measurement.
{"series": "Core levels of the products of the adsorption of compounds of Hf on hydroxylated monoclinic HfO₂(-111), with 2.3 terminal OH, 2.3 bridging OH and 2.3 H₂O per nm²", "what_changes": "the ligands", "about": "These values are gathered from the members' own records, and the series may have further members that aren't given here. A pair of members is compared in the methods that have both. The methods disagree on it if two put it in opposite orders, each by more than any stated margin, and it's otherwise too close to tell if one is within that margin. Signs are counted likewise. A percentage is null where the mean size is within the margin. Agreement between methods doesn't show that they're right.", "quantities": [{"quantity": "Hf 4f7/2 binding energy from the clean face's vacuum level, in eV", "methods_and_checks": ["Plane-wave PAW DFT in VASP 6.6.1, as the difference of total energies with and without a core hole, corrected on a surface for the hole's periodic images. Each functional takes the same structure, which r²SCAN+rVV10 in our DFT code relaxed, mostly from a learned potential's proposal. Each element's binding energies are tied to one measured line, so the functionals' agreement on their size shows little, and it's their changes between members that test them. The runs have a frozen core, and on our test molecules r²SCAN's 2p shifts of Al, Si, P and S were on average 6 to 7% larger than all-electron PySCF's, by up to 0.6 eV, and some metals' were off by as large a share or more. A small shift whose initial- and final-state parts nearly cancel can be off by a larger one. A member with unlike atoms of an element gives the sort that its note names. Unless the quantity names an element, that atom can be of another element from one member to the next, as the one that binds comes first. Outside metals each face has its own zero, its vacuum level, so a change of binding energy between faces includes that of their potentials, and spectra wouldn't show it as it stands. Members can differ in their site and coverage, and their own records have the known errors."], "members": [{"member": "Hf(NMe2)4", "note": "4f7/2 of Hf in C6H19HfN3, bonded to 3 N, and to 3 O of the surface; its sort is unchecked against measurements", "r²SCAN": 20.8, "HSE06": 20.81, "PBEsol": 20.42}, {"member": "Hf(NEtMe)4", "note": "4f7/2 of Hf in C12H33HfN4, bonded to 4 N, and to 2 O of the surface; its sort is unchecked against measurements", "r²SCAN": 20.73, "HSE06": 20.77, "PBEsol": 20.35}], "agreement": {"margin": 0.1, "all methods": {"on_each_member's_sign": {"agree": 2, "disagree": 0}, "on_each_pair's_order": {"agree": 0, "disagree": 0, "too_close_to_tell": 1}}, "HSE06 against r²SCAN": {"on_each_member's_sign": {"agree": 2, "disagree": 0}, "on_each_pair's_order": {"agree": 0, "disagree": 0, "too_close_to_tell": 1}, "mean_difference": 0.025, "mean_absolute_difference_as_percent_of_the_mean_size": 0.1, "mean_absolute_difference_in_changes_between_members_as_percent_of_their_mean_size": null}, "PBEsol against r²SCAN": {"on_each_member's_sign": {"agree": 2, "disagree": 0}, "on_each_pair's_order": {"agree": 0, "disagree": 0, "too_close_to_tell": 1}, "mean_difference": -0.38, "mean_absolute_difference_as_percent_of_the_mean_size": 1.8, "mean_absolute_difference_in_changes_between_members_as_percent_of_their_mean_size": null}}}, {"quantity": "shift of the named atom's line from the free molecule's, in eV", "methods_and_checks": ["Plane-wave PAW DFT in VASP 6.6.1, as the difference of total energies with and without a core hole, corrected on a surface for the hole's periodic images. Each functional takes the same structure, which r²SCAN+rVV10 in our DFT code relaxed, mostly from a learned potential's proposal. Each element's binding energies are tied to one measured line, so the functionals' agreement on their size shows little, and it's their changes between members that test them. The runs have a frozen core, and on our test molecules r²SCAN's 2p shifts of Al, Si, P and S were on average 6 to 7% larger than all-electron PySCF's, by up to 0.6 eV, and some metals' were off by as large a share or more. A small shift whose initial- and final-state parts nearly cancel can be off by a larger one. A member with unlike atoms of an element gives the sort that its note names. Unless the quantity names an element, that atom can be of another element from one member to the next, as the one that binds comes first. Outside metals each face has its own zero, its vacuum level, so a change of binding energy between faces includes that of their potentials, and spectra wouldn't show it as it stands. Members can differ in their site and coverage, and their own records have the known errors."], "members": [{"member": "Hf(NMe2)4", "note": "4f7/2 of Hf in C6H19HfN3, bonded to 3 N, and to 3 O of the surface; counted from free Hf(NMe2)4's Hf bonded to 4 N; its sort is unchecked against measurements", "r²SCAN": 0.61, "HSE06": 0.63, "PBEsol": 0.5}, {"member": "Hf(NEtMe)4", "note": "4f7/2 of Hf in C12H33HfN4, bonded to 4 N, and to 2 O of the surface; counted from free Hf(NEtMe)4's Hf bonded to 4 N; its sort is unchecked against measurements", "r²SCAN": 0.6, "HSE06": 0.64, "PBEsol": 0.49}], "agreement": {"margin": 0.1, "all methods": {"on_each_member's_sign": {"agree": 2, "disagree": 0}, "on_each_pair's_order": {"agree": 0, "disagree": 0, "too_close_to_tell": 1}}, "HSE06 against r²SCAN": {"on_each_member's_sign": {"agree": 2, "disagree": 0}, "on_each_pair's_order": {"agree": 0, "disagree": 0, "too_close_to_tell": 1}, "mean_difference": 0.03, "mean_absolute_difference_as_percent_of_the_mean_size": 5.0, "mean_absolute_difference_in_changes_between_members_as_percent_of_their_mean_size": null}, "PBEsol against r²SCAN": {"on_each_member's_sign": {"agree": 2, "disagree": 0}, "on_each_pair's_order": {"agree": 0, "disagree": 0, "too_close_to_tell": 1}, "mean_difference": -0.11, "mean_absolute_difference_as_percent_of_the_mean_size": 18.2, "mean_absolute_difference_in_changes_between_members_as_percent_of_their_mean_size": null}}}, {"quantity": "N 1s binding energy from the clean face's vacuum level, in eV", "methods_and_checks": ["Plane-wave PAW DFT in VASP 6.6.1, as the difference of total energies with and without a core hole, corrected on a surface for the hole's periodic images. Each functional takes the same structure, which r²SCAN+rVV10 in our DFT code relaxed, mostly from a learned potential's proposal. Each element's binding energies are tied to one measured line, so the functionals' agreement on their size shows little, and it's their changes between members that test them. The runs have a frozen core, and on our test molecules r²SCAN's 2p shifts of Al, Si, P and S were on average 6 to 7% larger than all-electron PySCF's, by up to 0.6 eV, and some metals' were off by as large a share or more. A small shift whose initial- and final-state parts nearly cancel can be off by a larger one. A member with unlike atoms of an element gives the sort that its note names. Unless the quantity names an element, that atom can be of another element from one member to the next, as the one that binds comes first. Outside metals each face has its own zero, its vacuum level, so a change of binding energy between faces includes that of their potentials, and spectra wouldn't show it as it stands. Members can differ in their site and coverage, and their own records have the known errors."], "members": [{"member": "Hf(NMe2)4", "note": "1s of N in C6H19HfN3, bonded to 2 C and Hf, and to Hf of the surface; its sort is unchecked against measurements", "r²SCAN": 402.8, "HSE06": 402.89, "PBEsol": 402.96}, {"member": "Hf(NEtMe)4", "note": "1s of N in C12H33HfN4, bonded to 2 C and Hf, and to Hf of the surface; its sort is unchecked against measurements", "r²SCAN": 402.6, "HSE06": 402.7, "PBEsol": 402.73}], "agreement": {"margin": 0.1, "all methods": {"on_each_member's_sign": {"agree": 2, "disagree": 0}, "on_each_pair's_order": {"agree": 1, "disagree": 0}}, "HSE06 against r²SCAN": {"on_each_member's_sign": {"agree": 2, "disagree": 0}, "on_each_pair's_order": {"agree": 1, "disagree": 0}, "mean_difference": 0.095, "mean_absolute_difference_as_percent_of_the_mean_size": 0.0, "mean_absolute_difference_in_changes_between_members_as_percent_of_their_mean_size": 5.0}, "PBEsol against r²SCAN": {"on_each_member's_sign": {"agree": 2, "disagree": 0}, "on_each_pair's_order": {"agree": 1, "disagree": 0}, "mean_difference": 0.145, "mean_absolute_difference_as_percent_of_the_mean_size": 0.0, "mean_absolute_difference_in_changes_between_members_as_percent_of_their_mean_size": 15.0}}}, {"quantity": "C 1s binding energy from the clean face's vacuum level, in eV", "methods_and_checks": ["Plane-wave PAW DFT in VASP 6.6.1, as the difference of total energies with and without a core hole, corrected on a surface for the hole's periodic images. Each functional takes the same structure, which r²SCAN+rVV10 in our DFT code relaxed, mostly from a learned potential's proposal. Each element's binding energies are tied to one measured line, so the functionals' agreement on their size shows little, and it's their changes between members that test them. The runs have a frozen core, and on our test molecules r²SCAN's 2p shifts of Al, Si, P and S were on average 6 to 7% larger than all-electron PySCF's, by up to 0.6 eV, and some metals' were off by as large a share or more. A small shift whose initial- and final-state parts nearly cancel can be off by a larger one. A member with unlike atoms of an element gives the sort that its note names. Unless the quantity names an element, that atom can be of another element from one member to the next, as the one that binds comes first. Outside metals each face has its own zero, its vacuum level, so a change of binding energy between faces includes that of their potentials, and spectra wouldn't show it as it stands. Members can differ in their site and coverage, and their own records have the known errors."], "members": [{"member": "Hf(NMe2)4", "note": "1s of C in C6H19HfN3, bonded to 3 H and N; the mean of 4 at 289.91 and 2 at 291.28 in r²SCAN; its sort is unchecked against measurements", "r²SCAN": 290.37, "HSE06": 290.42, "PBEsol": 290.3}, {"member": "Hf(NEtMe)4", "note": "1s of C in C12H33HfN4, bonded to 3 H and N; the mean of 3 at 290.18 and 1 at 290.77 in r²SCAN; its sort is unchecked against measurements", "r²SCAN": 290.32, "HSE06": 290.36, "PBEsol": 290.28}], "agreement": {"margin": 0.1, "all methods": {"on_each_member's_sign": {"agree": 2, "disagree": 0}, "on_each_pair's_order": {"agree": 0, "disagree": 0, "too_close_to_tell": 1}}, "HSE06 against r²SCAN": {"on_each_member's_sign": {"agree": 2, "disagree": 0}, "on_each_pair's_order": {"agree": 0, "disagree": 0, "too_close_to_tell": 1}, "mean_difference": 0.045, "mean_absolute_difference_as_percent_of_the_mean_size": 0.0, "mean_absolute_difference_in_changes_between_members_as_percent_of_their_mean_size": null}, "PBEsol against r²SCAN": {"on_each_member's_sign": {"agree": 2, "disagree": 0}, "on_each_pair's_order": {"agree": 0, "disagree": 0, "too_close_to_tell": 1}, "mean_difference": -0.055, "mean_absolute_difference_as_percent_of_the_mean_size": 0.0, "mean_absolute_difference_in_changes_between_members_as_percent_of_their_mean_size": null}}}, {"quantity": "shift from the substrate's own line, of a surface atom that the species has changed, in eV", "methods_and_checks": ["Plane-wave PAW DFT in VASP 6.6.1, as the difference of total energies with and without a core hole, corrected on a surface for the hole's periodic images. Each functional takes the same structure, which r²SCAN+rVV10 in our DFT code relaxed, mostly from a learned potential's proposal. Each element's binding energies are tied to one measured line, so the functionals' agreement on their size shows little, and it's their changes between members that test them. The runs have a frozen core, and on our test molecules r²SCAN's 2p shifts of Al, Si, P and S were on average 6 to 7% larger than all-electron PySCF's, by up to 0.6 eV, and some metals' were off by as large a share or more. A small shift whose initial- and final-state parts nearly cancel can be off by a larger one. A member with unlike atoms of an element gives the sort that its note names. Unless the quantity names an element, that atom can be of another element from one member to the next, as the one that binds comes first. Outside metals each face has its own zero, its vacuum level, so a change of binding energy between faces includes that of their potentials, and spectra wouldn't show it as it stands. Members can differ in their site and coverage, and their own records have the known errors."], "members": [{"member": "Hf(NMe2)4", "note": "4f7/2 of surface Hf bonded to 6 O, and to N of the species; its sort is unchecked against measurements", "r²SCAN": -0.07, "HSE06": -0.06, "PBEsol": -0.07}, {"member": "Hf(NEtMe)4", "note": "4f7/2 of surface Hf bonded to 6 O, and to N of the species; its sort is unchecked against measurements", "r²SCAN": 0.06, "HSE06": 0.11, "PBEsol": 0.05}], "agreement": {"margin": 0.1, "all methods": {"on_each_member's_sign": {"agree": 0, "disagree": 0, "too_close_to_tell": 2}, "on_each_pair's_order": {"agree": 1, "disagree": 0}}, "HSE06 against r²SCAN": {"on_each_member's_sign": {"agree": 0, "disagree": 0, "too_close_to_tell": 2}, "on_each_pair's_order": {"agree": 1, "disagree": 0}, "mean_difference": 0.03, "mean_absolute_difference_as_percent_of_the_mean_size": null, "mean_absolute_difference_in_changes_between_members_as_percent_of_their_mean_size": 30.8}, "PBEsol against r²SCAN": {"on_each_member's_sign": {"agree": 0, "disagree": 0, "too_close_to_tell": 2}, "on_each_pair's_order": {"agree": 1, "disagree": 0}, "mean_difference": -0.005, "mean_absolute_difference_as_percent_of_the_mean_size": null, "mean_absolute_difference_in_changes_between_members_as_percent_of_their_mean_size": 7.7}}}]}